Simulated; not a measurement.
{"formula": "Pd", "space_group": "Fm-3m", "property": "relaxed structure and ground state", "method": {"name": "MS2", "program": "VASP 6.6.1", "in_general": "The crystal is relaxed with density functional theory in VASP, a plane-wave PAW code, using MS2, a meta-GGA functional, with spin. DFT starts from a learned potential's guess (PET-MAD or PET-OMat) where that lies near the starting structure, and from the starting structure too where the guess goes far. A few collinear magnetic orders are tried wherever a moment survives, and the relaxation keeps the starting symmetry unless such an order lowers it. All this is at 0 K, for perfectly ordered crystals, without zero-point energy, spin–orbit coupling, a Hubbard U or long-range dispersion forces. VASP gives the energies, forces and stresses, and our own optimiser moves the atoms and the cell, with the stress corrected for the finite cutoff. In our tests, runs on one structure settled in states up to 0.17 eV per atom apart, and volumes were up to 8% too small.", "caveats": ["In our tests on magnetic metals, MS2's runs in VASP on one structure settled in states up to 0.17 eV per atom apart."]}, "caution": "Some of these results are doubtful; see the notes after them.", "structure": {"cell": {"a": 3.885}, "sites": [["Pd", "4a", 0, 0, 0]], "relaxed_in": "MS2", "starting_structure": "a measured one from the Crystallography Open Database", "before_relaxation": {"space_group": "Fm-3m", "cell": {"a": 3.893}, "sites": [["Pd", "4a", 0, 0, 0]]}}, "values": {"volume_Å3_per_atom": 14.66, "density_g_per_cm3": 12.05, "formation_energy_eV_per_atom": 0.0, "band_gap_eV": 0.0, "magnetic_order": "ferromagnetic", "net_spin_moment_μB_per_formula_unit": 0.47, "largest_atomic_spin_moment_μB": 0.49}, "measured": ["Measured at an unlisted temperature: a = 3.890 Å (Wyckoff, Crystal Structures, volume 1, 1963; COD 9008478). The relaxed volume is 0.4% smaller.", "The calculation began from the structure of COD 9009820 (Ellner, Journal of the Less Common Metals, 1981, doi:10.1016/0022-5088(81)90140-5)."], "notes_on_the_results": {"notes": ["Relaxed Pd: space group Fm-3m, 1 atom in the primitive cell, 14.66 Å³ per atom, 12.05 g/cm³", "Neighbours: Pd has 12 Pd at 2.75 Å [cuboctahedron].", "Formation energy: 0.000 eV per atom, from fcc Pd (space group Fm-3m, ferromagnetic in MS2, unlike the real metal).", "Magnetism: ferromagnetic, with a net moment of 0.47 μB per formula unit (μ₀M = 0.377 T). The moments within atomic spheres, whose radii are about 0.4 of each atom's shortest bond and so grow with it, are Pd 0.49 μB. DFT often gives a metal weak moments that the real one lacks, so these may not be real.", "This is the lowest state found from seven collinear starts. On the structure relaxed from parallel spins, rougher runs with fewer k-points give the states these energies in meV per Pd: parallel, 0; no moments, +18.1. With each relaxed and with the full k-points, the best other state lies 13.8 meV per Pd higher.", "Band gap (MS2): none, so it is a metal. The density of states at the Fermi level, averaged over about 0.1 eV, is 1.25 per eV per atom. Its spin polarisation is 75%, in favour of the minority spin."]}, "run_times": {"this_calculation": ["VASP, MS2 single point, 10 runs (light settings): from 16 s (1 atom, 7×7×7 k-mesh, spin-polarised) to 4.3 min (4 atoms, 1,024 k-points, spin-polarised) on 4 vCPUs, summing to 15 min.", "The learned potential PET-OMat, finite-difference Hessian to precondition DFT's relaxation, 3 runs (1 atom): 11 to 13 s each on 4 vCPUs (AMD EPYC), summing to 35 s.", "VASP, MS2 relaxation, 3 runs (1 atom, 3 steps): from 66 s (19×19×19 k-mesh) to 1.9 min (19×19×19 k-mesh, spin-polarised) on 4 vCPUs, summing to 4.4 min.", "VASP, MS2 single point with band energies (1 atom, 19×19×19 k-mesh, bands at 232 k-points, spin-polarised): 85 s on 4 vCPUs (AMD EPYC).", "Together these used 85 vCPU-minutes."]}}